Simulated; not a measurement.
{"material": "La5B2N6", "space_group": "C2/m (12)", "method": "Plane-wave PAW DFT in our DFT code, on a perfect, fully ordered crystal, which may really be disordered, or stable only at another pressure or temperature. The main method, r²SCAN, relaxed it at 0 K within its space group, and searched its primitive cell for a lower electronic or magnetic state. Its Fermi surface is in r²SCAN, PBEsol, LAK (the meta-GGA of Lebeda, Aschebrock and Kümmel), HSE06 and r²SCAN with spin–orbit coupling, all from that structure and any moments, with no further search. Spin–orbit coupling is left out unless it's named. The interpolated bands were cut into sheets at a row of energies, for a thermal mean at 295 K, and Chambers's formula was summed over the electrons' semiclassical orbits on them, without magnetic breakdown. Except in any section on phonons, the scattering isn't calculated. Every state is assumed to have either the same mean free path λ or the same relaxation time, whose size then cancels from the weak-field Hall coefficient.", "definitions": "The Hall tensor R is that of E = (R B) × J, and is negative for electrons. Its mean is a third of its trace. The Hall density is 1/|eR|, from that mean, and counts the carriers only for a single round pocket. ρλ is the resistivity times an equal path, and its mean is that of the mean conductivity. The Hall mobility is the size of the mean R over the mean resistivity, so in an anisotropic metal it mixes directions. It's left out where the anisotropy is extreme, or puts it above the mobility for every choice of axes. The ballistic conductance is per area of the named plane. x lies along a, y in the plane of a and b, and z at right angles to both.", "tests": "Our tests, as shares of a Hall tensor's largest component (or of 0.5e-10 m³/C, if that is more), for assumed scattering: in the main method, finer meshes and sheets moved about 4,000 metals' tensors at 0 K by a median 0.3%, about one in 100 by over 10%, and the worst by 56%. Our own sum over the triangles stands in for the orbits where the usual sheets failed, where ρλ differs over tenfold between directions, or where the tensors at 0 and 295 K lie very far apart. In PBEsol, VASP with BoltzTraP2 repeated 131 cells of up to 8 atoms within a median 2.5% for equal paths and 5% for equal times, though a tenth were over about 20% off, and the worst 73%. The finer settings moved the mean transverse magnetoresistance at 100 T nm by a median 0.3% of itself and up to 20%, where it's over 0.001%. HSE06's k-mesh is twice as coarse as the others', and neither it nor the phonons' meshes were tested.", "lab_check": "Our Hall coefficients missed their lab check, which was fixed beforehand for equal paths. In 15 nonmagnetic compounds at room temperature, two of them silicides and none an aluminide, the main method's differed from the measured ones by a median 59%, with one sign wrong, and 5 of 14 elements' signs were wrong too. For equal times the compounds' differed by 57%, with no sign wrong. With the phonons' own scattering they differed by 39%, with no sign wrong, in the 14 that gave a value. Most of the measurements are of films or were read off figures, and three doubtful ones were left out. Other studies of three of our worst misses, which we looked for only afterwards, differ from those used by up to tenfold and lie nearer to ours, so these figures may overstate our errors up to twofold.", "doubts": ["Some of these results are doubtful; see the notes after them."], "with_the_phonons'_scattering": "Its phonons weren't calculated, so its stability is unchecked too.", "Hall_coefficient_at_295_K_for_assumed_scattering_1e-10_m3_C": {"r²SCAN": {"equal_mean_free_paths": {"xx": -15.7, "xz": 4.34, "yy": -44.4, "zx": 1.67, "zz": -8.93, "mean": -23.0}, "equal_relaxation_times": {"xx": -18.3, "xz": 3.65, "yy": -41.0, "zx": 1.18, "zz": -10.2, "mean": -23.2}}, "PBEsol": {"equal_mean_free_paths": {"xx": -13.7, "xz": 3.69, "yy": -31.6, "zx": 1.21, "zz": -7.65, "mean": -17.7}, "equal_relaxation_times": {"xx": -19.3, "xz": 3.75, "yy": -34.2, "zx": 1.17, "zz": -13.2, "mean": -22.2}}, "LAK": {"equal_mean_free_paths": {"xx": -16.5, "xz": 4.61, "yy": -49.9, "zx": 1.82, "zz": -9.21, "mean": -25.2}, "equal_relaxation_times": {"xx": -17.6, "xz": 3.44, "yy": -43.3, "zx": 1.14, "zz": -8.64, "mean": -23.2}}, "HSE06": {"equal_mean_free_paths": {"xx": -16.2, "xz": 4.61, "yy": -50.5, "zx": 2.04, "zz": -9.9, "mean": -25.5}, "equal_relaxation_times": {"xx": -16.3, "xz": 3.09, "yy": -42.7, "zx": 1.09, "zz": -7.29, "mean": -22.1}}, "r²SCAN with spin–orbit coupling": {"equal_mean_free_paths": {"xx": -15.7, "xz": 4.33, "yy": -44.3, "zx": 1.68, "zz": -8.93, "mean": -23.0}, "equal_relaxation_times": {"xx": -18.3, "xz": 3.65, "yy": -40.9, "zx": 1.18, "zz": -10.2, "mean": -23.2}}}, "its_mean_for_equal_paths": {"sign": "All 5 methods with a value have it negative, though they share that assumption.", "range_across_methods_1e-10_m3_C": 7.8, "as_percent_of_their_mean_size": 34.0}, "from_that_mean": {"r²SCAN": {"sign": "as of electrons", "Hall_density_1e22_per_cm3": 0.271, "Hall_density_per_atom": 0.0423, "Hall_mobility_for_each_nm_of_path_cm2_V_s": 3.48}, "PBEsol": {"sign": "as of electrons", "Hall_density_1e22_per_cm3": 0.354, "Hall_density_per_atom": 0.0551, "Hall_mobility_for_each_nm_of_path_cm2_V_s": 2.99}, "LAK": {"sign": "as of electrons", "Hall_density_1e22_per_cm3": 0.247, "Hall_density_per_atom": 0.0386, "Hall_mobility_for_each_nm_of_path_cm2_V_s": 3.65}, "HSE06": {"sign": "as of electrons", "Hall_density_1e22_per_cm3": 0.244, "Hall_density_per_atom": 0.0381, "Hall_mobility_for_each_nm_of_path_cm2_V_s": 3.7}, "r²SCAN with spin–orbit coupling": {"sign": "as of electrons", "Hall_density_1e22_per_cm3": 0.272, "Hall_density_per_atom": 0.0424, "Hall_mobility_for_each_nm_of_path_cm2_V_s": 3.48}}, "by_band_in_r²SCAN_for_equal_paths": {"about": "The bands near the Fermi level, upwards in energy, but for those with next to no part. Two that a screw axis sticks together on a face of the zone count as one.", "bands": [{"percent_of_the_conductivity": 100.0, "part_of_the_mean_Hall_coefficient_1e-10_m3_C": -23.0}]}, "magnetoresistance": {"about": "The rise of the resistivity in a field, in % and to no finer than 0.001, for equal paths. It depends only on the field times the path. A mean is over fields and currents along x, y and z. These values have no lab check.", "transverse_mean": {"r²SCAN": {"100 T nm": 0.39, "1000 T nm": 29.0}, "PBEsol": {"100 T nm": 0.4, "1000 T nm": 25.0}, "LAK": {"100 T nm": 0.41, "1000 T nm": 31.0}, "HSE06": {"100 T nm": 0.4, "1000 T nm": 31.0}, "r²SCAN with spin–orbit coupling": {"100 T nm": 0.39, "1000 T nm": 29.0}}, "longitudinal_mean": {"r²SCAN": {"100 T nm": 0.053, "1000 T nm": 3.3}, "PBEsol": {"100 T nm": 0.07, "1000 T nm": 3.6}, "LAK": {"100 T nm": 0.052, "1000 T nm": 3.3}, "HSE06": {"100 T nm": 0.053, "1000 T nm": 3.4}, "r²SCAN with spin–orbit coupling": {"100 T nm": 0.053, "1000 T nm": 3.3}}, "in_r²SCAN_at_100_T_nm": {"field along x": {"current along x": 0.057, "current along y": 0.061, "current along z": 1.1}, "field along y": {"current along x": 0.042, "current along y": 0.004, "current along z": 0.27}, "field along z": {"current along x": 0.81, "current along y": 0.11, "current along z": 0.098}}}, "Fermi_surface": {"r²SCAN": {"rho_lambda_1e-16_ohm_m2": {"xx": 87.3, "xz": -12.0, "yy": 35.5, "zx": -12.0, "zz": 178.0, "mean": 66.1}, "mean_speed_1e5_m_s": 4.92, "ballistic_conductance_1e15_S_m2": {"(001)": 0.0654, "(100)": 0.101, "(010)": 0.173, "(110)": 0.166, "(101)": 0.0769, "(011)": 0.16, "(111)": 0.153}}, "PBEsol": {"rho_lambda_1e-16_ohm_m2": {"xx": 66.8, "xz": -12.4, "yy": 35.2, "zx": -12.4, "zz": 142.0, "mean": 59.0}, "mean_speed_1e5_m_s": 4.5, "ballistic_conductance_1e15_S_m2": {"(001)": 0.0782, "(100)": 0.123, "(010)": 0.182, "(110)": 0.176, "(101)": 0.0956, "(011)": 0.169, "(111)": 0.162}}, "LAK": {"rho_lambda_1e-16_ohm_m2": {"xx": 96.0, "xz": -11.4, "yy": 36.0, "zx": -11.4, "zz": 197.0, "mean": 69.1}, "mean_speed_1e5_m_s": 4.99, "ballistic_conductance_1e15_S_m2": {"(001)": 0.0606, "(100)": 0.0936, "(010)": 0.168, "(110)": 0.162, "(101)": 0.0705, "(011)": 0.156, "(111)": 0.149}}, "HSE06": {"rho_lambda_1e-16_ohm_m2": {"xx": 101.0, "xz": -11.7, "yy": 35.5, "zx": -11.7, "zz": 191.0, "mean": 69.0}, "mean_speed_1e5_m_s": 6.06, "ballistic_conductance_1e15_S_m2": {"(001)": 0.062, "(100)": 0.0913, "(010)": 0.17, "(110)": 0.163, "(101)": 0.0704, "(011)": 0.157, "(111)": 0.15}}, "r²SCAN with spin–orbit coupling": {"rho_lambda_1e-16_ohm_m2": {"xx": 87.2, "xz": -12.0, "yy": 35.5, "zx": -12.0, "zz": 177.0, "mean": 66.0}, "mean_speed_1e5_m_s": 4.93, "ballistic_conductance_1e15_S_m2": {"(001)": 0.0656, "(100)": 0.101, "(010)": 0.173, "(110)": 0.167, "(101)": 0.077, "(011)": 0.16, "(111)": 0.153}}}, "at_0_K": {"Hall_coefficient_1e-10_m3_C": {"r²SCAN": {"equal_mean_free_paths": {"xx": -15.8, "xz": 4.38, "yy": -44.6, "zx": 1.69, "zz": -8.98, "mean": -23.1}, "equal_relaxation_times": {"xx": -18.4, "xz": 3.71, "yy": -41.2, "zx": 1.21, "zz": -10.3, "mean": -23.3}}, "PBEsol": {"equal_mean_free_paths": {"xx": -13.9, "xz": 3.8, "yy": -32.6, "zx": 1.26, "zz": -7.68, "mean": -18.1}, "equal_relaxation_times": {"xx": -19.5, "xz": 3.85, "yy": -34.6, "zx": 1.21, "zz": -13.4, "mean": -22.5}}, "LAK": {"equal_mean_free_paths": {"xx": -16.6, "xz": 4.61, "yy": -50.3, "zx": 1.84, "zz": -9.28, "mean": -25.4}, "equal_relaxation_times": {"xx": -17.7, "xz": 3.47, "yy": -43.6, "zx": 1.16, "zz": -8.71, "mean": -23.3}}, "HSE06": {"equal_mean_free_paths": {"xx": -16.3, "xz": 4.66, "yy": -50.7, "zx": 2.05, "zz": -9.94, "mean": -25.6}, "equal_relaxation_times": {"xx": -16.3, "xz": 3.14, "yy": -42.9, "zx": 1.1, "zz": -7.33, "mean": -22.2}}, "r²SCAN with spin–orbit coupling": {"equal_mean_free_paths": {"xx": -15.8, "xz": 4.36, "yy": -44.5, "zx": 1.7, "zz": -8.98, "mean": -23.1}, "equal_relaxation_times": {"xx": -18.4, "xz": 3.7, "yy": -41.1, "zx": 1.21, "zz": -10.3, "mean": -23.3}}}, "largest_change_of_a_component_with_finer_meshes_and_sheets_in_r²SCAN": {"equal_mean_free_paths": {"1e-10_m3_C": 0.12, "percent_of_the_largest_component": 0.3}, "equal_relaxation_times": {"1e-10_m3_C": 0.12, "percent_of_the_largest_component": 0.3}}}, "copper_calculated_likewise": {"Hall_coefficient_at_295_K_1e-10_m3_C": {"with_the_phonons'_scattering": {"r²SCAN": -0.399, "PBEsol": -0.389, "RPBE": -0.477}, "equal_mean_free_paths": {"r²SCAN": -0.357, "PBEsol": -0.358, "LAK": -0.35, "HSE06": -0.375}, "equal_relaxation_times": {"r²SCAN": -0.452, "PBEsol": -0.453, "LAK": -0.444, "HSE06": -0.472}}, "transverse_magnetoresistance_at_100_T_nm_percent": {"r²SCAN": 0.027, "PBEsol": 0.027, "LAK": 0.027, "HSE06": 0.028}}, "structure_in_r²SCAN": {"conventional_cell": {"lengths_A": [12.5627, 3.6996, 9.0511], "angles_deg": [90.0, 105.55, 90.0]}, "primitive_vectors_A": [[6.2813, -1.8498, 0.0], [6.2813, 1.8498, 0.0], [-2.4261, 0.0, 8.7199]], "fractional_sites": [["La", 0.0, 0.0, 0.0], ["La", 0.3083, 0.3083, 0.1815], ["La", 0.6917, 0.6917, 0.8185], ["La", 0.3751, 0.3751, 0.6257], ["La", 0.6249, 0.6249, 0.3743], ["B", 0.0546, 0.0546, 0.5889], ["B", 0.9454, 0.9454, 0.4111], ["N", 0.0257, 0.0257, 0.7363], ["N", 0.9743, 0.9743, 0.2637], ["N", 0.1707, 0.1707, 0.5825], ["N", 0.8293, 0.8293, 0.4175], ["N", 0.3437, 0.3437, 0.922], ["N", 0.6563, 0.6563, 0.078]]}, "notes_on_the_results": {"doubts": ["In r²SCAN its ρλ differs 5.1-fold between directions, so a polycrystal's Hall coefficient can lie far from this mean."]}, "run_times": ["r²SCAN relaxation of the crystal, with a search for lower electronic states, in our DFT code (13 atoms): 499 s on 32 vCPUs (AMD EPYC).", "r²SCAN Fermi sheets at 295 K, with their orbits in a magnetic field, in our DFT code (13 atoms): 84 s on 16 vCPUs (AMD EPYC).", "r²SCAN Fermi sheets at 0 K, with their orbits in a magnetic field, in our DFT code, 2 runs (13 atoms): 60 to 238 s each on 16 vCPUs (AMD EPYC, Intel Xeon).", "PBEsol Fermi sheets at 295 K, with their orbits in a magnetic field, in our DFT code (13 atoms): 66 s on 16 vCPUs (Intel Xeon).", "PBEsol Fermi sheets at 0 K, with their orbits in a magnetic field, in our DFT code (13 atoms): 99 s on 16 vCPUs (Intel Xeon).", "LAK Fermi sheets at 295 K, with their orbits in a magnetic field, in our DFT code (13 atoms): 212 s on 16 vCPUs (Intel Xeon).", "LAK Fermi sheets at 0 K, with their orbits in a magnetic field, in our DFT code (13 atoms): 148 s on 16 vCPUs (Intel Xeon).", "HSE06 Fermi sheets at 295 K, with their orbits in a magnetic field, in our DFT code (13 atoms): 447 s on 16 vCPUs (Intel Xeon).", "HSE06 Fermi sheets at 0 K, with their orbits in a magnetic field, in our DFT code (13 atoms): 1,003 s on 16 vCPUs (Intel Xeon).", "r²SCAN with spin–orbit coupling Fermi sheets at 295 K, with their orbits in a magnetic field, in our DFT code (13 atoms): 1,344 s on 16 vCPUs (Intel Xeon).", "r²SCAN with spin–orbit coupling Fermi sheets at 0 K, with their orbits in a magnetic field, in our DFT code (13 atoms): 396 s on 16 vCPUs (Intel Xeon)."]}